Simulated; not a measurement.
{"series": "Splitting the dimer of MEt4, in the gas", "what_changes": "the central atom, M", "about": "These values are gathered from the members' own records, and the series may have further members that aren't given here. A pair of members is compared in the methods that have both. The methods disagree on it if two put it in opposite orders, each by more than any stated margin, and it's otherwise too close to tell if one is within that margin. Signs are counted likewise. A percentage is null where the mean size is within the margin. Agreement between methods doesn't show that they're right.", "quantities": [{"quantity": "the reaction's enthalpy at 298 K, in kJ/mol", "methods_and_checks": ["Single points, in Gaussian bases, on PBE0-D3(BJ) structures, with shared vibrational and spin–orbit terms. CCSD(T) is in a triple-zeta basis, with MP2's correction to quadruple zeta. A member may never have been made. The check that follows covers only the members that are marked as within it. On 20 measured enthalpies of splitting dimers (halides of Li, Na, K, Al, Ga, In, Sn and Fe, and Al2Me6), ωB97M-V is off by a mean of 5 kJ/mol (3.1%), and passes the marks that were set beforehand."], "members": [{"member": "TiEt4", "note": "The lowest dimer found is a loose pair, with no bonded bridge.", "ωB97M-V": 20.8, "PBE0-D3(BJ)": 24.4, "r²SCAN-D4": 18.5, "ωB97M(2)": 19.2}, {"member": "ZrEt4", "note": "The dimer is bridged by 3 Et.", "ωB97M-V": 80.8, "PBE0-D3(BJ)": 62.0, "r²SCAN-D4": 50.4, "ωB97M(2)": 89.1}, {"member": "HfEt4", "note": "The dimer is bridged by 2 Et.", "ωB97M-V": 66.2, "PBE0-D3(BJ)": 51.9, "r²SCAN-D4": 47.9, "ωB97M(2)": 80.6}, {"member": "VEt4", "note": "The lowest dimer found is a loose pair, with no bonded bridge. In ωB97M-V, [VEt4]2 is a mixture of spins (⟨S²⟩ is 1.04, against 0.00 for a pure singlet), and its energy isn't corrected for that. In ωB97M-V the triplet of [VEt4]2 is only 0 kJ/mol higher, which is too little to be sure of its spin. Its own record has more doubts.", "ωB97M-V": 15.2, "PBE0-D3(BJ)": 16.6, "r²SCAN-D4": 10.2, "ωB97M(2)": 14.0}, {"member": "MoEt4", "note": "The lowest dimer found is a loose pair, with no bonded bridge. In ωB97M-V, [MoEt4]2 is a mixture of spins (⟨S²⟩ is 2.04, against 0.00 for a pure singlet), and its energy isn't corrected for that. In ωB97M-V the quintet of [MoEt4]2 is only 0 kJ/mol higher, which is too little to be sure of its spin.", "ωB97M-V": 20.9, "PBE0-D3(BJ)": 25.2, "r²SCAN-D4": 16.5, "ωB97M(2)": 19.7}], "agreement": {"margin": 4.0, "all methods": {"on_each_member's_sign": {"agree": 5, "disagree": 0}, "on_each_pair's_order": {"agree": 8, "disagree": 0, "too_close_to_tell": 2}}, "PBE0-D3(BJ) against ωB97M-V": {"on_each_member's_sign": {"agree": 5, "disagree": 0}, "on_each_pair's_order": {"agree": 9, "disagree": 0, "too_close_to_tell": 1}, "mean_difference": -4.76, "mean_absolute_difference_as_percent_of_the_mean_size": 20.8, "mean_absolute_difference_in_changes_between_members_as_percent_of_their_mean_size": 36.3}, "r²SCAN-D4 against ωB97M-V": {"on_each_member's_sign": {"agree": 5, "disagree": 0}, "on_each_pair's_order": {"agree": 8, "disagree": 0, "too_close_to_tell": 2}, "mean_difference": -12.1, "mean_absolute_difference_as_percent_of_the_mean_size": 29.6, "mean_absolute_difference_in_changes_between_members_as_percent_of_their_mean_size": 39.7}, "ωB97M(2) against ωB97M-V": {"on_each_member's_sign": {"agree": 5, "disagree": 0}, "on_each_pair's_order": {"agree": 9, "disagree": 0, "too_close_to_tell": 1}, "mean_difference": 3.74, "mean_absolute_difference_as_percent_of_the_mean_size": 13.1, "mean_absolute_difference_in_changes_between_members_as_percent_of_their_mean_size": 23.5}}}]}